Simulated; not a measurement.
{"step": "Ir(CH2CH)(acac)* → Ir(CH2CH)* + acac*", "abbreviations": {"acac": "acetylacetonate, C5H7O2"}, "face": "Ir(100)", "about": "Part of a network of reactions for the thermal atomic layer deposition of Ir on itself. The slab was cut from the crystal at rev-vdW-DF2's lattice (a = 3.859 Å), and is 7.7 Å thick, with its lowest 60% of atoms held. In rev-vdW-DF2 its surface energy is 22% above that of the lowest face that was tried, (111). In rev-vdW-DF2's tests of this slab with Cl, CO and an adatom, a finer k-mesh than the energies' moved an energy of adsorption by up to 0.009 eV (0.5%), a wider cell (where the site was the same) by 0.02 eV (0.9%), and more held layers by 0.06 eV (3.3%), where the percentages are of those energies' mean size. This face is as it was cut. A real clean Ir(100) takes on a denser, nearly hexagonal top layer, which many adsorbates undo, and which wasn't calculated.", "method": "Plane-wave PAW DFT in our DFT code. rev-vdW-DF2 made the structures and vibrations, from starts that learned potentials proposed, and r²SCAN+rVV10, optB88-vdW and RPBE are single points on those structures. optB88-vdW is close kin to rev-vdW-DF2, so their agreement shows little, and RPBE has no dispersion, so it binds large fragments too weakly. A star marks what is adsorbed. Each fragment is alone in its cell on a clean face, where a film that grows is crowded and rough. Energies are electronic, with no zero-point energy unless they say so. The slab is Ir125, with its lowest 75 atoms held, in a cell of 1.86 nm² by 25 Å, with a dipole correction. Its k-mesh is 2×2 shifted for structures and 3×3 shifted for energies, which are extrapolated from a Gaussian smearing of 0.2 eV. Each energy had a search for lower electronic states. rev-vdW-DF2's also tested for a magnet, and the other methods have spin only where it found one. Wavenumbers are with the slab held still, so by the reduced mass the stretch of a bond to one of its atoms is too low, by up to about half where that atom is much the lighter. Reactants and products are each at their lowest found, and apart, from runs that aren't among those timed here. Atoms count as bonded within 1.22 times the sum of their covalent radii plus 0.1 Å, and hollows of different stacking aren't told apart.", "search": "The learned potential PET-MAD began 32 scans, and refined the lowest, which it also tried at 24 other places. Another learned potential climbed from 32 copies of the lowest tops. DFT tried 1 of the lowest paths, and a lower one may exist. Moves between sites and conformers are taken to be faster than the step. One calculator jumped between all these structures, which is the likely cause of any warning on its trajectory's energy.", "known_errors": ["Against 15 barriers of small molecules on Ru, Rh, Ir and NiAl, derived from measurements (three are those of functionals that match molecular beams, one of them RPBE), the mean absolute error was 0.41 eV (46% of the mean size) in rev-vdW-DF2, 0.50 (55%) in r²SCAN+rVV10, 0.35 (39%) in optB88-vdW and 0.16 (18%) in RPBE. On average rev-vdW-DF2 put the 7 from the gas 0.56 eV (77%) too low, the 5 splittings on the surface 0.29 eV (31%) too low and the 3 recombinations 0.28 eV (22%) too high. In rev-vdW-DF2, 29 differences between them of over 0.2 eV (0.87 on average) were 58% off, and 86% had the right sign. So rev-vdW-DF2 missed our pass mark (0.2 eV and 25%, with differences under 50% off and 85% right in sign). RPBE met it. Trends between faces are barely tested. No measured case had a halogen, a precursor or a large ligand, or was on Mo or a silicide.", "In all 26 whole reactions that were checked against tabulated enthalpies (of metal halides, carbonyls and RuO₄), all four methods put the way from the gaseous precursor to the film too far uphill, by a mean 1.6 to 1.9 eV a molecule (47% to 57% of the mean size). Their spread doesn't show this error, and how it's shared among the steps is unknown.", "A random 162 steps were searched again on PET-MAD alone, about three times as hard and from another seed. In rev-vdW-DF2 its top was over 0.1 eV lower (about 14% of a typical barrier) in 24, and that much higher in 11. Only 10 of the lower ones were converged saddles that lead to the products, and those were at most 0.5 eV lower.", "As a test of the program alone, VASP made r²SCAN+rVV10 single points on the same structures for 1099 steps of smaller fragments without spin. Its barriers differed from our DFT code's by a mean 0.004 eV (0.6% of their mean size), and by at most 0.03."], "outcome": "The top is a saddle that was converged on DFT's forces, with a negative curvature along its mode. DFT relaxations from its two sides gave the structures before and after it. Those could stop at 0.05 eV/Å, so either may be a shelf and no true minimum.", "top_above_the_reactants_eV": {"rev-vdW-DF2": 0.88, "r²SCAN+rVV10": 0.94, "optB88-vdW": 0.78, "RPBE": 0.72, "range": "0.22 eV, 27% of their mean size (0.16 eV without RPBE)"}, "reaction_energy_eV": {"rev-vdW-DF2": 0.05, "r²SCAN+rVV10": 0.07, "optB88-vdW": 0.04, "RPBE": -0.09, "range": "0.16 eV, of values near zero (0.03 eV without RPBE)", "signs": "differ, but only by RPBE's"}, "rates": {"about": "By transition-state theory, at kT/h over the highest in free energy of the top and the two sides, with no tunnelling, diffusion or count of equivalent paths. Where two fragments meet, a constant is per site, and is to be multiplied by both coverages. The adsorbate's atoms vibrate harmonically on a rigid slab, with imaginary modes and those under 50 cm⁻¹ raised to that, which understates the entropy of what is loosely bound.", "°C": [200, 300, 400], "forward": {"rev-vdW-DF2_zero_point_change_to_the_top_eV": -0.03, "rev-vdW-DF2_prefactor_over_the_top_at_300_°C_per_s": "4.9e+13", "log10_rate_constant_per_s": {"rev-vdW-DF2": [4.5, 6.2, 7.4], "r²SCAN+rVV10": [3.9, 5.7, 6.9], "optB88-vdW": [5.5, 7.0, 8.1], "RPBE": [6.2, 7.6, 8.5], "range": [2.3, 1.9, 1.6], "range_without_RPBE": [1.6, 1.3, 1.2]}}, "backward": {"rev-vdW-DF2_zero_point_change_to_the_top_eV": -0.02, "rev-vdW-DF2_prefactor_over_the_top_at_300_°C_per_s": "2.6e+13", "log10_rate_constant_per_s": {"rev-vdW-DF2": [4.7, 6.3, 7.4], "r²SCAN+rVV10": [4.4, 6.0, 7.1], "optB88-vdW": [5.6, 7.0, 8.0], "RPBE": [4.9, 6.5, 7.5], "range": [1.2, 1.0, 0.9], "range_without_RPBE": [1.2, 1.0, 0.9]}}}, "in_rev-vdW-DF2": {"apart": {"Ir(CH2CH)(acac)*": "Ir to 4 Ir; C to 1 Ir (×3); O to 1 Ir (×2); C to 2 Ir", "Ir(CH2CH)*": "Ir to 4 Ir; C to 1 Ir", "acac*": "C to 1 Ir (×2); O to 1 Ir (×2); C to 2 Ir"}, "along_the_path": {"before": {"eV_against_the_top_on_the_structures_mesh": -0.66, "parting_Ir1–O7_Å": 1.95, "bonded": "Ir to 4 Ir; C to 1 Ir (×3); O to 1 Ir"}, "top": {"eV_against_the_top_on_the_structures_mesh": 0.0, "parting_Ir1–O7_Å": 2.42, "bonded": "Ir to 4 Ir; C to 1 Ir (×2); O to 2 Ir"}, "after": {"eV_against_the_top_on_the_structures_mesh": -0.16, "parting_Ir1–O7_Å": 3.4, "bonded": "Ir to 4 Ir; C to 1 Ir (×3); O to 2 Ir"}}, "at_the_top": {"bonds_to_the_slab_Å": {"Ir1–Ir(s)": [2.58, 2.58, 2.62, 2.63], "C8–Ir(s)": [2.15], "O15–Ir(s)": [2.13, 2.24], "C16–Ir(s)": [2.05]}, "own_bonds_Å": {"C2–C6": 1.51, "C6–O7": 1.25, "C6–C8": 1.5, "C8–C10": 1.48, "C10–C11": 1.51, "C10–O15": 1.35, "Ir1–C16": 2.11, "Ir1–C18": 2.2, "C16–C18": 1.41}, "bader_charge_e": -0.43, "bader_charges_e": {"Ir1": 0.27, "C2": -0.0, "C6": 0.88, "O7": -1.1, "C8": -0.12, "C10": 0.55, "C11": 0.03, "O15": -1.0, "C16": -0.22, "C18": -0.11}, "work_function_eV": {"clean": 5.81, "with_it": 4.96}, "d_band_centre_of_the_bonded_atoms_when_clean_eV": -2.03, "largest_move_of_a_slab_atom_Å": 0.22, "wavenumbers_cm-1": "66i 65 83 89 97 117 124 144 161 175 178 206 220 227 231 293 329 382 404 434 455 527 557 580 622 686 777 837 850 901 933 940 950 972 982 997 1128 1132 1163 1220 1224 1330 1343 1354 1395 1408 1409 1415 1423 1512 2897 2919 2982 2991 2997 3001 3002 3024 3042 3077", "structure_Å": "Ir1 0.00 0.00 1.76; C2 2.28 2.28 3.29; H3 2.41 2.71 4.30; H4 2.20 1.19 3.38; H5 3.17 2.54 2.70; C6 1.02 2.86 2.70; O7 -0.05 2.21 2.76; C8 1.20 4.25 2.16; H9 2.17 4.62 2.53; C10 0.28 5.40 2.08; C11 0.46 6.51 3.09; H12 0.11 6.14 4.07; H13 1.52 6.80 3.19; H14 -0.13 7.39 2.82; O15 -0.99 5.25 1.65; C16 -1.71 -1.15 2.18; H17 -2.63 -0.61 2.45; C18 -0.77 -1.50 3.17; H19 -0.10 -2.36 3.05; H20 -0.96 -1.18 4.20; Ir(s) -1.37 1.29 0.01; Ir(s) -1.43 -1.54 0.19; Ir(s) 1.40 1.25 -0.01; Ir(s) 1.38 -1.45 0.06; Ir(s) 1.42 3.96 0.04; Ir(s) -1.38 3.92 0.05; Ir(s) -1.38 6.77 0.05"}}, "notes": ["Whatever has over nine atoms other than H is in a wider cell than the rest. Each energy is taken against its own cell's clean slab."], "run_times": ["a search for a fragment's poses with the learned potential PET-MAD (145 atoms): 1,823 s on 16 vCPUs (Intel Xeon).", "a search for a step's saddles with the learned potential PET-MAD (145 atoms): 5,852 s on 16 vCPUs (Intel Xeon).", "rev-vdW-DF2 search for a saddle and its ends in our DFT code, with the learned potential PET-MAD choosing the steps (145 atoms): 1,687 s on 16 vCPUs (AMD EPYC).", "rev-vdW-DF2 relaxation of a slab in our DFT code (125 atoms): 186 s on 16 vCPUs (Intel Xeon).", "a run of our DFT code that needed more memory, 2 runs (125 to 145 atoms): 405 to 450 s each on 16 vCPUs (AMD EPYC, Intel Xeon).", "rev-vdW-DF2 single point on a slab in our DFT code, with a search for lower electronic states, 2 runs (125 to 145 atoms): 526 to 863 s each on 32 vCPUs (AMD EPYC, Intel Xeon).", "r²SCAN+rVV10 single point on a slab in our DFT code, with a search for lower electronic states, 2 runs (125 to 145 atoms): 405 to 441 s each on 16 vCPUs (AMD EPYC).", "optB88-vdW single point on a slab in our DFT code, with a search for lower electronic states, 2 runs (125 to 145 atoms): 155 to 453 s each on 16 vCPUs (AMD EPYC, Intel Xeon).", "RPBE single point on a slab in our DFT code, with a search for lower electronic states, 2 runs (125 to 145 atoms): 144 to 231 s each on 16 vCPUs (AMD EPYC, Intel Xeon).", "rev-vdW-DF2 single point on a slab in our DFT code, with a search for lower electronic states (125 atoms): 291 s on 16 vCPUs (Intel Xeon).", "searches for saddles and their ends with a learned potential, and not DFT (145 atoms): 21 s on one shared H100.", "rev-vdW-DF2 force constants of an adsorbate by finite differences in our DFT code, 4 runs (145 atoms): 1,301 to 2,883 s each on 16 vCPUs (AMD EPYC, Intel Xeon)."]}